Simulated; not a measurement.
{"formula": "AsTe2", "space_group": "P2_1", "property": "electric field gradients and quadrupole couplings", "method": {"name": "r²SCAN+rVV10", "program": "dft", "known_error": "In our tests on 74 crystals, 83 quadrupole couplings of various elements lay typically 10% from the measured ones, and within 25% four times in five, though small ones can be far off."}, "notes": ["The gradients are for atoms at rest. Vzz is the tensor's principal value of largest size. A coupling is the size of eQVzz/h, for the isotope's tabulated quadrupole moment Q (Stone, IAEA, INDC(NDS)-0833, 2021). A site's number counts its element's sites in the structure's order.", "Spin–orbit coupling is left out, which can move the gradients at and beside Te. In our tests it moved some heavy elements' by next to nothing, and Bi's in Bi₂Se₃ by over half.", "The remaining notes are on the crystal's structure and ground state.", "With spin–orbit coupling a gap in r²SCAN+rVV10 is usually too narrow, so it needn't be nearer the real one than the gap without."], "caution": "The crystal's structure or ground state is in some doubt; see the notes after the results.", "structure": {"cell": {"a": 7.963, "b": 11.249, "c": 8.626, "beta": 105.52}, "sites": [["As", "2a", 0.0656, 0.0053, 0.1527], ["As", "2a", 0.05, 0.5, 0.3829], ["As", "2a", 0.2467, 0.7815, 0.9248], ["As", "2a", 0.3503, 0.7873, 0.4592], ["Te", "2a", 0.0087, 0.7731, 0.636], ["Te", "2a", 0.018, 0.7767, 0.1162], ["Te", "2a", 0.2832, 0.0101, 0.9571], ["Te", "2a", 0.2866, 0.0137, 0.4448], ["Te", "2a", 0.2708, 0.4972, 0.6808], ["Te", "2a", 0.2853, 0.5172, 0.2037], ["Te", "2a", 0.4189, 0.2744, 0.7193], ["Te", "2a", 0.4368, 0.294, 0.2401]], "relaxed_in": "r²SCAN+rVV10", "starting_structure": "a guess, made by putting other elements into another crystal's structure, and relaxing or resizing it with learned potentials"}, "values": {"sites": {"As1": {"Vzz_1e21_V_per_m2": -10.2, "asymmetry": 0.22, "Vzz_axis": "at 49° to its shortest bond (to Te)", "isotope": "75As", "quadrupole_coupling_size_MHz": 76.8, "highest_NQR_line_MHz": 38.7}, "As2": {"Vzz_1e21_V_per_m2": -8.53, "asymmetry": 0.25, "Vzz_axis": "at 43° to its shortest bond (to Te)", "isotope": "75As", "quadrupole_coupling_size_MHz": 64.1, "highest_NQR_line_MHz": 32.4}, "As3": {"Vzz_1e21_V_per_m2": -10.9, "asymmetry": 0.2, "Vzz_axis": "at 34° to its shortest bond (to Te)", "isotope": "75As", "quadrupole_coupling_size_MHz": 81.8, "highest_NQR_line_MHz": 41.2}, "As4": {"Vzz_1e21_V_per_m2": -10.4, "asymmetry": 0.15, "Vzz_axis": "at 35° to its shortest bond (to Te)", "isotope": "75As", "quadrupole_coupling_size_MHz": 78.2, "highest_NQR_line_MHz": 39.3}, "Te1": {"Vzz_1e21_V_per_m2": -58.7, "asymmetry": 0.48}, "Te2": {"Vzz_1e21_V_per_m2": -51.7, "asymmetry": 0.64}, "Te3": {"Vzz_1e21_V_per_m2": -58.5, "asymmetry": 0.48}, "Te4": {"Vzz_1e21_V_per_m2": -59.9, "asymmetry": 0.41}, "Te5": {"Vzz_1e21_V_per_m2": -59.8, "asymmetry": 0.61}, "Te6": {"Vzz_1e21_V_per_m2": -64.3, "asymmetry": 0.72}, "Te7": {"Vzz_1e21_V_per_m2": -69.1, "asymmetry": 0.71}, "Te8": {"Vzz_1e21_V_per_m2": -55.7, "asymmetry": 0.72}}}, "ground_state": {"method": "r²SCAN+rVV10", "program": "dft", "energy_above_hull_meV_per_atom": 48, "magnetic_order": "none"}, "notes_on_the_results": {"notes": ["By Löwdin's projections, As1's p orbital along the axis of Vzz holds 1.16 electrons, and the two across it 0.97 each on average; As3's p orbital along the axis of Vzz holds 1.12 electrons, and the two across it 0.97 each on average; As4's p orbital along the axis of Vzz holds 1.14 electrons, and the two across it 0.98 each on average. These counts move charge from anions to cations, so they compare only between sites with like neighbours, and to about 0.03 electron. In our tests an imbalance of under 0.2 electron followed the gradient poorly.", "The remaining notes are on the crystal's structure and ground state.", "In r²SCAN+rVV10, a gap as narrow as this crystal's is often half the real one, or less.", "Spin–orbit coupling takes the ground state's density of states at the Fermi level from 0.00 to 0.02 per eV per atom."]}, "run_times": {"this_property": ["r²SCAN+rVV10 single point with electric field gradients (24 atoms, 60 k-points): 40 s on 16 vCPUs (AMD EPYC).", "r²SCAN+rVV10 single point (24 atoms, 60 k-points): 62 s on 16 vCPUs (AMD EPYC).", "Together these used 27 vCPU-minutes."]}}